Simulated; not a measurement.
{"formula": "La2Ni3RhGe4", "space_group": "P-4m2", "property": "relaxed structure and formation energy", "method": {"name": "r²SCAN", "program": "dft", "known_error": "On magnetic metals in our tests, it missed measured formation enthalpies by 0.08 eV per atom and volumes by 2% on average. Its competing phases and elements may have used any of our builds. Put on one zero, their energies agreed within 0.13 meV per atom in nine of ten, but about one magnetic run in fifty ended in another state."}, "notes": ["A learned potential took the relaxation's first steps, and DFT finished it. No distortion of lower symmetry was looked for, except any that an order of spins or orbitals brings, so the crystal may be unstable against one.", "The hull is built from a list of measured and predicted phases of these elements, in the same method. Most of those were relaxed by a learned potential and then loosely by DFT, which in a few left the potential's cell as it was.", "In our tests the cohesive energies of 22 transition metals missed by 0.4 eV per atom on average, and a compound carries its elements' errors in proportion.", "The states at the Fermi level are averaged over about 0.1 eV.", "A label such as Ni1 counts that element's sites, in the structure's order.", "The formation energy is relative to double hcp La, ferromagnetic fcc Ni, fcc Rh and diamond Ge.", "Our list of phases has no other structure of this formula, so none was compared."], "caution": "Some of these results are doubtful; see the notes after them.", "values": {"formation_energy_eV_per_atom": -0.764, "energy_above_hull_meV_per_atom": 18, "cohesive_energy_eV_per_atom": 5.04, "band_gap_eV": 0.0, "states_at_fermi_level_per_eV_per_atom": 0.53, "unenhanced_sommerfeld_coefficient_mJ_per_K2_per_mol_of_atoms": 1.25, "density_g_per_cm3": 8.08, "volume_Å3_per_atom": 17.41, "magnetic_order": "ferromagnetic", "kind_of_order_is_decided_in_this_method": false, "net_moment_μB_per_formula_unit": 0.64, "dimensions_of_bonding": 3, "is_polar": false, "nearest_neighbours_Å": {"Ni–Ge": 2.42, "Rh–Ge": 2.47, "La–Ge": 3.2}, "neighbours": {"La": "8 Ge (4 at 3.20 and 4 at 3.21 Å), 6 Ni (4 at 3.20 and 2 at 3.29 Å) and 2 Rh at 3.29 Å [1 more Ge at 3.85 Å]", "Ni1": "4 Ge at 2.47 Å, 4 Rh at 2.96 Å and 4 La at 3.29 Å", "Ni2": "5 Ge (4 at 2.42 and 1 at 2.44 Å) and 4 La at 3.20 Å", "Rh": "4 Ge at 2.47 Å, 4 Ni at 2.96 Å and 4 La at 3.29 Å", "Ge1 and Ge2": "4 Ni at 2.42 Å, 4 Ge at 2.96 Å and 4 La at 3.20 Å", "Ge3": "3 Ni (1 at 2.44 and 2 at 2.47 Å), 2 Rh at 2.47 Å and 4 La at 3.21 Å [1 more La at 3.85 Å]"}, "shortest_distances_of_other_pairs_Å": {"Ni–Ni": 3.82}, "lowest_mixture_of_other_formulas": [{"formula": "LaNi2Ge2", "space_group": "I4/mmm", "share_of_atoms": 0.5, "formation_energy_eV_per_atom": -0.701, "structure_is_from": "the Materials Project"}, {"formula": "LaNiRhGe2", "space_group": "P4/nmm", "share_of_atoms": 0.5, "formation_energy_eV_per_atom": -0.864, "structure_is_by_analogy": true}], "energy_above_that_mixture_meV_per_atom": 18}, "structure": {"cell": {"a": 4.192, "c": 9.908}, "sites": [["La", "2g", 0, 0.5, 0.2564], ["Ni", "1a", 0, 0, 0], ["Ni", "2g", 0, 0.5, 0.6212], ["Rh", "1b", 0.5, 0.5, 0], ["Ge", "1c", 0.5, 0.5, 0.5], ["Ge", "1d", 0, 0, 0.5], ["Ge", "2g", 0, 0.5, 0.8677]], "relaxed_in": "r²SCAN", "before_relaxation": {"source": "a calculated one from the Alexandria database", "space_group": "P-4m2", "cell": {"a": 4.219, "c": 9.96}, "sites": [["La", "2g", 0, 0.5, 0.256], ["Ni", "1a", 0, 0, 0], ["Ni", "2g", 0, 0.5, 0.623], ["Rh", "1b", 0.5, 0.5, 0], ["Ge", "1c", 0.5, 0.5, 0.5], ["Ge", "1d", 0, 0, 0.5], ["Ge", "2g", 0, 0.5, 0.8672]]}}, "notes_on_the_results": {"notes": ["The magnetic order is undecided, since the lowest states are too close to rank with confidence. DFT often gives a metal weak moments that the real one lacks, so this one's may not be real."]}, "run_times": {"relaxation_and_ground_state": ["The learned potential PET-OMat, first guess at the structure, which DFT may not use (10 atoms): 12 s on 4 vCPUs (AMD EPYC).", "r²SCAN single point, 10 runs: from 20 s (10 atoms, 196 k-points, light settings) to 93 s (10 atoms, 486 k-points, spin-polarised) on 4 vCPUs, summing to 8.4 min.", "r²SCAN single point, 6 runs (spin-polarised): from 20 s (10 atoms, 576 k-points) to 56 s (20 atoms, 288 k-points) on 16 vCPUs (AMD EPYC), summing to 3.5 min.", "r²SCAN relaxation, 2 runs (spin-polarised): 22 s (10 atoms, 256 k-points, 5 steps) and 85 s (20 atoms, 288 k-points, 4 steps) on 16 vCPUs (AMD EPYC).", "r²SCAN single point, 2 runs (20 atoms, spin-polarised, light settings): 1.7 min (108 k-points) and 1.7 min (128 k-points) on 16 vCPUs (AMD EPYC).", "r²SCAN single point with band energies (10 atoms, 576 k-points, bands at 126 k-points, spin-polarised): 35 s on 16 vCPUs (AMD EPYC).", "Together these used 3.1 vCPU-hours."]}}